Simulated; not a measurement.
{"molecule": "TeO2Cl2", "what": "The cross section and rate for the ionisation of dichlorodioxotellurium by electrons, with its polarisability, in the gas", "formula": "Cl2O2Te", "about": "Each species is calculated as one molecule in vacuum, in its lowest form found. Molecules are chosen to fill series, and some have never been made.", "series": ["The ions of MO2Cl2, in the gas", "The ions of TeO2X2, in the gas", "The ions of TeOₙCl2, in the gas", "The ions of TeO2Clₙ, in the gas"], "method": {"structure": "The lowest form found of the neutral, a singlet, from starts that the learned potential OrbMol-v2 proposed. It was relaxed in ωB97X-D3(BJ), in PySCF.", "cross_section": "The binary-encounter-Bethe (BEB) model of Kim and Rudd (Phys. Rev. A 50, 3954), a formula with no fitted constant, on the binding and kinetic energies of Hartree–Fock orbitals from PySCF 2.15.1. Those are in def2-TZVP. The level with the largest share (74%) of the orbital that ωB97X-D3(BJ)'s ion lacks is moved to ωB97M-V's vertical ionisation energy, as is any that lies above that, and the others keep Hartree–Fock's energies, which are often too deep. The rates depend strongly on those levels, so they're rougher than the peak. It's the total over all the ions that a collision gives, but leaves out excitation followed by autoionisation. Orbitals of like energies are listed together. Atoms beyond Ne have that basis uncontracted, and SBKJC core potentials, after Huo and Kim (Chem. Phys. Lett. 319, 576). Ionisation from those cores is left out.", "on_G₀W₀'s_levels": "The same sum, on ωB97X-D3(BJ)'s orbitals in that basis, with their binding energies from PySCF's G₀W₀ (density-fitted, by analytic continuation), and with no level moved. Each estimates a band of the photoelectron spectrum, without spin–orbit coupling, though beyond about 20 eV a real band often breaks up into satellites. Levels that DFT puts deeper than 40 eV only keep DFT's energies, and are marked so. A level's make-up is Löwdin's, in the free atoms' orbitals.", "dipole_and_polarisability": "ωB97M-V without its VV10 term, in PySCF, with all electrons in x2c-TZVPPall and diffuse functions. The polarisability is the electronic part alone, from the dipole in small static fields."}, "checks_against_measurements": ["On 13 measured peak cross sections of main-group molecules (etchants, CO2 and halides of Si, Ga, Ge and Sn), BEB on Hartree–Fock's levels is off by a mean of 1.54 Å² (20.6%), and it misses the limits that were set beforehand (20% in values, 50% in their differences, and 85% of those with the right sign). Its mean signed error is -9.8%, and its largest is 3.71 Å². Its differences between related molecules are 38% off, and 10 of the 11 that are clearly not zero have the right sign. On those 13, BEB on G₀W₀'s levels is off by 22.7%, and misses the limits too. On 7 more (alcohols, oxides of nitrogen and C2H2), which are too few to judge, the two are off by 12.5% and 20.6%, or 16.1% and 19.5% with a rough value for SiMe4.", "The rates, and the cross sections away from the peak, aren't checked.", "On 240 measured photoelectron bands up to 20 eV, of 50 small closed-shell molecules with no metal (matched in order), G₀W₀ is off by a mean of 0.24 eV (1.6%) and at most 1.0 eV, which passes the limit of 3% that was set beforehand. On 58 measured first bands of closed shells, many with heavy atoms, G₀W₀ is off by a mean of 0.15 eV (1.3%) and at most 0.5 eV, which passes the limit of 3% that was set beforehand. Radicals' aren't checked.", "On 16 measured polarisabilities (of hydrides, halides, three metallocenes and OsO4), ωB97M-V is off by a mean of 0.31 Å³ (3.6%), which passes the limit of 6% that was set beforehand, as do its trends. It had no case like this one, so this counts as unchecked."], "vertical_ionisation_energy_eV": {"ωB97M-V": 11.71, "PBE0-D3(BJ)": 11.52, "r²SCAN-D4": 11.36, "B2GP-PLYP-D3(BJ)": 11.87, "CCSD(T)": 11.83}, "Hartree–Fock_orbitals_[binding_eV,kinetic_eV,electrons]": [[13.8, 50.0, 4], [13.8, 59.1, 2, "moved to the ionisation energy"], [13.9, 43.9, 2], [14.2, 29.4, 2], [14.2, 36.7, 2], [14.8, 31.6, 2], [15.0, 27.2, 2], [16.4, 39.9, 2], [17.1, 36.6, 2], [17.6, 25.8, 2], [22.5, 32.5, 2], [31.3, 14.7, 2], [32.0, 19.1, 2], [35.3, 74.2, 2], [36.8, 59.2, 2], [560.4, 794.7, 4]], "BEB_cross_section_Å²": {"12 eV": 0.0169, "15 eV": 0.47, "20 eV": 2.84, "30 eV": 6.62, "50 eV": 10.1, "70 eV": 11.1, "100 eV": 11.2, "200 eV": 9.15, "500 eV": 5.49, "1000 eV": 3.35}, "its_peak": {"eV": 84, "Å²": 11.3}, "BEB_rate_coefficient_for_Maxwellian_electrons_m³_per_s": {"kT = 2 eV": {"value": 8e-17, "with_the_methods'_highest_and_lowest_ionisation_energies": [7.8e-17, 8.7e-17]}, "kT = 3 eV": {"value": 1e-15, "with_the_methods'_highest_and_lowest_ionisation_energies": [1e-15, 1.1e-15]}, "kT = 5 eV": {"value": 9.6e-15, "with_the_methods'_highest_and_lowest_ionisation_energies": [9.5e-15, 9.8e-15]}, "kT = 10 eV": {"value": 6.3e-14, "with_the_methods'_highest_and_lowest_ionisation_energies": [6.3e-14, 6.4e-14]}}, "on_G₀W₀'s_levels": {"G₀W₀_levels_[binding_eV,kinetic_eV,electrons,make-up]": [[12.0, 59.0, 4, "90% O 2p"], [12.4, 50.7, 4, "71% O 2p, 26% Cl 3p"], [13.2, 26.8, 2, "93% Cl 3p"], [13.3, 38.2, 2, "63% Cl 3p, 34% O 2p"], [13.7, 26.0, 4, "88% Cl 3p"], [15.0, 42.0, 2, "46% O 2p, 27% Cl 3p"], [15.6, 36.7, 2, "37% O 2p, 30% Cl 3p"], [16.3, 23.6, 2, "52% Cl 3p, 27% Te 5p"], [20.3, 35.4, 2, "27% Te 5s, 21% Cl 3p"], [26.7, 14.9, 2, "89% Cl 3s"], [27.2, 23.4, 2, "71% Cl 3s"], [29.5, 74.8, 2, "79% O 2s"], [31.2, 51.9, 2, "56% O 2s, 29% Te 5s"], [523.8, 793.9, 4, "100% O 1s", "DFT's"]], "BEB_cross_section_Å²": {"12 eV": 0.0014, "15 eV": 1.08, "20 eV": 4.02, "30 eV": 8.27, "50 eV": 12.1, "70 eV": 13.0, "100 eV": 12.8, "200 eV": 10.4, "500 eV": 6.15, "1000 eV": 3.74}, "its_peak": {"eV": 78, "Å²": 13.1}, "BEB_rate_coefficient_for_Maxwellian_electrons_m³_per_s": {"kT = 2 eV": 1.4e-16, "kT = 3 eV": 1.6e-15, "kT = 5 eV": 1.3e-14, "kT = 10 eV": 8e-14}, "agreement": "Its first level, at 11.97 eV, is 2% above ωB97M-V's vertical ionisation energy. Its peak is 16% above that on Hartree–Fock's levels, and its rate at kT = 3 eV is 57% above theirs."}, "in_ωB97M-V": {"dipole_moment_D": 2.43, "mean_polarisability_Å³": 11.0}, "atoms_in_ωB97X-D3(BJ)_Å": "Te 0.000 0.000 0.000; O 1.142 -1.138 -0.708; O 0.333 1.713 0.237; Cl -0.699 -0.851 1.991; Cl -1.959 -0.182 -1.142", "run_times": ["ωB97X-D3(BJ) relaxations of a neutral species, with its vibrations, and its single points in four functionals and with spin–orbit coupling, and its ions at that structure, its Hartree–Fock orbitals and its dipole in small fields, in PySCF (5 atoms): 536 s on 4 vCPUs (AMD EPYC).", "ωB97X-D3(BJ) single points of a neutral and its cation, with the neutral's Hartree–Fock orbitals and G0W0 levels, in PySCF (5 atoms): 77 s on 4 vCPUs (AMD EPYC)."]}